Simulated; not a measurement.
{"formula": "Cs2PdIrO6", "space_group": "P-3m1", "property": "band gap", "method": {"name": "HSE06, without phonons or spin–orbit coupling", "program": "dft", "known_error": "In our one test on a magnet of a 4d or 5d metal HSE06's gap was about 2 eV wider than the measured one, and in 44 magnetic insulators of 3d metals it missed by 0.7 eV on average."}, "notes": ["Whether the gap is direct is judged in the zone of the magnetic cell, which is twice as large as the crystal's primitive cell and folds its bands.", "Spin–orbit coupling, which is left out, may change this gap.", "The remaining notes are on the crystal's structure and ground state.", "The magnetic orders were compared without spin–orbit coupling, which is strong on Ir, and can change which is lowest.", "r²SCAN can choose the wrong magnetic order, or give one to a crystal that really has none."], "values": {"band_gap_eV": 2.1, "gap_type": "indirect", "least_direct_gap_eV": 2.15, "band_gap_with_spin_orbit_eV": null}, "structure": {"cell": {"a": 6.362, "c": 5.287}, "sites": [["Cs", "2d", "1/3", "2/3", 0.2311], ["Pd", "1a", 0, 0, 0], ["Ir", "1b", 0, 0, 0.5], ["O", "6i", 0.1338, 0.8662, 0.7389]], "relaxed_in": "r²SCAN", "starting_structure": "a calculated one from the Alexandria database"}, "ground_state": {"method": "r²SCAN", "program": "dft", "energy_above_hull_meV_per_atom": 6, "band_gap_eV": 0.93, "band_gap_with_spin_orbit_eV": 0.66, "magnetic_order": "antiferromagnetic"}, "notes_on_the_results": {"notes": ["HSE06 with spin–orbit coupling isn't set up here for magnets. The change that the coupling makes in r²SCAN would leave a gap of 1.83 eV, but what it does to this partly filled shell there needn't hold in HSE06."]}, "run_times": {"this_property": ["HSE06 single point with band energies (20 atoms, 24 k-points, bands at 4 k-points, spin-polarised): 96 s on 16 vCPUs (Intel Xeon)."]}}